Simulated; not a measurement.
{"formula": "Pd8AlSb2", "space_group": "C2/m", "property": "plasma frequency and Fermi velocity", "method": {"name": "r²SCAN", "program": "The DFT code and BoltzTraP2 26.3.1", "known_error": "In our tests on 28 metals, its plasma frequencies missed the measured ones by 13% in the median and were mostly too high, most of all in the magnets Fe and FeSn, at 1.7 and 2.6 times the measured."}, "notes": ["BoltzTraP2 interpolated the bands from 900 irreducible k-points. The sums over the Fermi surface are at 300 K, without spin–orbit coupling. The plasma frequency is Drude's, unscreened. All electrons are taken to have one mean free path λ, which isn't calculated. Correlations that make electrons heavier are left out."], "values": {"plasma_frequency_eV": 4.38, "rms_fermi_velocity_1e5_m_per_s": 5.92, "resistivity_times_mean_free_path_1e-16_ohm_m2": 16.0, "lowest_plasma_frequency_eV": 3.55, "highest_plasma_frequency_eV": 5.05, "resistivity_times_mean_free_path_along_best_axis_1e-16_ohm_m2": 13.4, "resistivity_times_mean_free_path_along_worst_axis_1e-16_ohm_m2": 21.3}, "structure": {"cell": {"a": 14.222, "b": 4.252, "c": 6.45, "beta": 113.35}, "sites": [["Pd", "4i", 0.0892, 0, 0.4333], ["Pd", "4i", 0.1669, 0, 0.9365], ["Pd", "4i", 0.3185, 0, 0.7417], ["Pd", "4i", 0.4736, 0, 0.1948], ["Al", "2a", 0, 0, 0], ["Sb", "4i", 0.3223, 0, 0.3304]], "relaxed_in": "r²SCAN", "starting_structure": "a calculated one from the Alexandria database"}, "ground_state": {"method": "r²SCAN", "program": "dft", "energy_above_hull_meV_per_atom": 41, "magnetic_order": "none"}, "notes_on_the_results": {"notes": ["The plasma frequency is 5.05 eV along b, 4.41 at 4° from c and 3.55 at 4° from the normal to the bc plane, with a root mean square of 4.38. On their own k-mesh, these sums have 0.34 states per eV and atom at the Fermi level.", "The resistivity times λ is 13.4 × 10⁻¹⁶ Ω m² along b, 15.2 at 4° from c and 21.3 at 4° from the normal to the bc plane, with a harmonic mean of 16.0."]}, "run_times": {"this_property": ["r²SCAN single point with band energies, 5 runs (11 atoms, 243 k-points): from 17 s (bands at 320 k-points) to 62 s (bands at 900 k-points) on 16 vCPUs, summing to 2.9 min.", "BoltzTraP2, band interpolation and Boltzmann transport, 3 runs (11 atoms, 5 bands): from 5 s (121 irreducible k-points) to 8 s (338 irreducible k-points) on 4 vCPUs (AMD EPYC), summing to 20 s.", "Together these used 47 vCPU-minutes."]}}